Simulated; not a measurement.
{"formula": "Hf2MnZn", "space_group": "P4/mmm", "property": "surface energy and work function", "of": {"face": "(1 0 0)", "terminations": ["2 Hf, with MnZn at 1.61 Å beneath it as cut", "MnZn, with 2 Hf at 1.61 Å beneath it as cut"]}, "method": {"name": "r²SCAN on a slab", "program": "dft", "known_error": "In our r²SCAN tests, work functions were 0.2 eV too low on average and up to 0.7 (37 faces of 16 crystals), and five elements' mean surface energies within 21% of measurement; compounds' are untested."}, "notes": ["The slab has no spin, so any moment that Mn would take up at the face is left out.", "The surface stress is rough: in our test on one face of a metal, it went from 0.8 to 1.9 N/m with the mesh and the thickness.", "The cut breaks 19.2 Hf–Mn (2.72 Å), 19.2 Hf–Zn (2.86 Å), 9.6 Hf–Hf (3.21 Å) and 4.8 Zn–Zn (3.21 Å) bonds per nm², for the two new faces together.", "The slab's two sides differ, so its energy and stress are their means, and any pair of numbers is in the order of the terminations.", "The slab is bare and stoichiometric. A learned potential (PET-OMat) chose its cut and starting positions, from which r²SCAN relaxed it, with its middle held. A reconstruction may have been missed, and no other thickness was tried.", "The values leave out spin–orbit coupling."], "caution": "The crystal's structure or ground state is in some doubt; see the notes after the results.", "values": {"mean_surface_energy_J_per_m2": 2.43, "work_function_eV": [4.01, 3.93], "mean_tensile_surface_stress_averaged_over_directions_N_per_m": 1.9, "outer_atoms_move_out_from_slab_middle_A": [{"Hf": -0.11}, {"Mn": -0.3, "Zn": 0.02}]}, "structure": {"cell": {"a": 3.211, "c": 6.497}, "sites": [["Hf", "2g", 0, 0, 0.2318], ["Mn", "1c", 0.5, 0.5, 0], ["Zn", "1d", 0.5, 0.5, 0.5]], "relaxed_in": "r²SCAN", "starting_structure": "a calculated one from the Open Quantum Materials Database", "slab": {"atoms": 20, "thickness_A": 16.1, "surface_cell": {"a": 3.21, "b": 6.5, "gamma": 90.0}}}, "ground_state": {"method": "r²SCAN", "program": "dft", "energy_above_hull_meV_per_atom": 50, "magnetic_order": "none"}, "notes_on_the_results": {"notes": ["The remaining notes are on the crystal's structure and ground state.", "Learned potentials relaxed some other structures of this formula and put them higher, and DFT didn't calculate them, so one may still be lower."]}, "run_times": {"this_property": ["The learned potential PET-OMat, first guess at the structure, which DFT may not use (4 atoms): 13 s on 4 vCPUs (AMD EPYC).", "The learned potential PET-OMat, screening and relaxations of candidate slabs, 3 runs (at most 112 atoms): from 34 s (1 face) to 2.2 min (14 faces) on 16 vCPUs (AMD EPYC), summing to 3.5 min.", "r²SCAN relaxation in a fixed cell (8 atoms, 144 k-points, cell with vacuum, 5 steps): 39 s on 4 vCPUs (Intel Xeon).", "r²SCAN relaxation in a fixed cell, 2 runs (cell with vacuum): 52 s (28 atoms, 48 k-points, 4 steps) and 63 s (20 atoms, 72 k-points, 5 steps) on 16 vCPUs (AMD EPYC).", "r²SCAN single point, 4 runs: from 23 s (4 atoms, 2,890 k-points) to 58 s (4 atoms, 2,958 k-points) on 4 vCPUs (Intel Xeon), summing to 2.9 min.", "r²SCAN single point, 2 runs (cell with vacuum): 55 s (20 atoms, 153 k-points) and 65 s (28 atoms, 102 k-points) on 16 vCPUs.", "Together these used 2.2 vCPU-hours.", "These runs were for 3 cuts of its faces together."]}}